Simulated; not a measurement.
{"formula": "Sr2LaPtO6", "space_group": "P2_1/c", "property": "electric field gradients and quadrupole couplings", "method": {"name": "r²SCAN", "program": "dft", "known_error": "In our tests on 74 crystals, none a known magnet or with a U, 83 quadrupole couplings lay typically 10% from the measured ones, but small ones can be far off, and in four salts with nearly degenerate d orbitals Fe's Mössbauer splittings were mostly 1.6 to 3 times too large."}, "notes": ["The gradients are for atoms at rest. Vzz is the tensor's principal value of largest size. A coupling is the size of eQVzz/h, for the isotope's tabulated quadrupole moment Q (Stone, IAEA, INDC(NDS)-0833, 2021). A site's number counts its element's sites in the structure's order.", "Spin–orbit coupling is left out, which can move the gradients at and beside Pt. In our tests it moved some heavy elements' by next to nothing, and Bi's in Bi₂Se₃ by over half.", "The gradients are those of the magnetic state, whose order, uneven filling of the orbitals or slight distortion can give a site a gradient or an asymmetry that the structure's symmetry forbids. Where it makes a site's atoms differ, the largest is given. An NQR line leaves out the hyperfine field of that order, which would split it.", "The remaining notes are on the crystal's structure and ground state.", "Without a U, r²SCAN can turn an insulating oxide or halide with moments into a metal.", "The magnetic orders were compared without spin–orbit coupling, which is strong on Pt, and can change which is lowest.", "r²SCAN can give a metal moments that are too large, or that the real one lacks, and can choose the wrong order."], "caution": "Some of these results are doubtful; see the notes after them.", "values": {"sites": {"Sr": {"Vzz_1e21_V_per_m2": -4.3, "asymmetry": 0.4, "isotope": "87Sr", "quadrupole_coupling_size_MHz": 31.7, "highest_NQR_line_MHz": 5.22}, "La": {"Vzz_1e21_V_per_m2": 4.67, "asymmetry": 0.49, "Vzz_axis": "at 81° to its shortest bond (to O)", "isotope": "139La", "quadrupole_coupling_size_MHz": 23.3, "highest_NQR_line_MHz": 4.86}, "Pt": {"Vzz_1e21_V_per_m2": null}, "O1": {"Vzz_1e21_V_per_m2": 9.66, "asymmetry": 0.28, "isotope": "17O", "quadrupole_coupling_size_MHz": 5.98, "highest_NQR_line_MHz": 1.77}, "O2": {"Vzz_1e21_V_per_m2": 10.4, "asymmetry": 0.2, "isotope": "17O", "quadrupole_coupling_size_MHz": 6.44, "highest_NQR_line_MHz": 1.92}, "O3": {"Vzz_1e21_V_per_m2": 9.9, "asymmetry": 0.41, "isotope": "17O", "quadrupole_coupling_size_MHz": 6.13, "highest_NQR_line_MHz": 1.78}}}, "structure": {"cell": {"a": 5.9, "b": 6.006, "c": 10.135, "beta": 124.49}, "sites": [["Sr", "4e", 0.2683, 0.0459, 0.7514], ["La", "2a", 0, 0, 0], ["Pt", "2d", 0.5, 0, 0.5], ["O", "4e", 0.1827, 0.0294, 0.2752], ["O", "4e", 0.2816, 0.6951, 0.0496], ["O", "4e", 0.3689, 0.2333, 0.0537]], "relaxed_in": "r²SCAN", "starting_structure": "a calculated one from the Alexandria database"}, "ground_state": {"method": "r²SCAN", "program": "dft", "energy_above_hull_meV_per_atom": 41, "magnetic_order": "ferromagnetic"}, "notes_on_the_results": {"notes": ["In 10²¹ V/m², Vzz comes out as −18.0 (asymmetry 0.27) at Pt. That isn't given as a value, since it's what is left of large parts that cancel, on which our codes have disagreed.", "At Sr, O1, O2 and O3, a coarser mesh of k-points may change the gradient by up to a quarter, or by 0.04 × 10²¹ V/m² where it is small.", "The remaining notes are on the crystal's structure and ground state.", "Spin–orbit coupling takes the ground state's density of states at the Fermi level from 0.36 to 0.50 per eV per atom.", "Spin–orbit coupling takes the ground state's largest spin moment from 0.35 to 0.21 μB."]}, "run_times": {"this_property": ["r²SCAN single point with electric field gradients, 2 runs (20 atoms, spin-polarised): 95 s (280 k-points) and 2.4 min (640 k-points) on 16 vCPUs (AMD EPYC)."]}}